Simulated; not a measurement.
{"pair": "H–Xe", "atomic_numbers": [1, 54], "series": ["Short-range repulsion between H and another atom", "Short-range repulsion between Xe and another atom"], "about": "The energy of two neutral atoms as they're pushed together, over that of the separate atoms in the same method. It sets how an ion scatters and slows in plasma etching, sputtering and implantation. Each value is that of the lowest electronic state found with the nuclei at rest. A real collision can be too fast to stay in that state, and can eject electrons, and in a solid the neighbours change the last few eV.", "method": "All-electron calculations in PySCF, spin-unrestricted, with scalar relativity (spin-free X2C), Gaussian nuclei, density fitting and no spin–orbit coupling. The basis is Dyall's uncontracted all-electron triple-zeta one, to which we added even-tempered diffuse functions, and d and f functions in its gaps. It has no counterpoise correction. Of the functionals, r²SCAN is the main one, and only ωB97M-V has a term for dispersion.", "search": "At each distance r²SCAN searched the spins and the numbers of filled σ, π, δ and φ orbitals, in the like double-zeta basis, with real orbitals and the symmetry C2v. It moved one electron at a time, tried the neighbouring distances' configurations and orbitals, and tried opposite spins on the two atoms. The other methods ranked up to twelve of its configurations within 2 eV of its lowest, in that basis. Its own lowest few and each of theirs were then run in the triple-zeta basis, where each method gives its lowest. They all start from r²SCAN's orbitals, so they can miss a state that it puts higher or lacks, as where Hartree–Fock would part the two spins further, or slide into another of the same symmetry. No solution's stability was tested, so one may be a saddle point, and too high. For each free atom, up to eight within 2 eV were run in every method. A d-block atom was also run from every high-spin filling of its s and d orbitals, and of their hybrids. Under about 100 eV, Hartree–Fock then made a like search of its own for the pair, and gives the lower of its two results. MP2 and CCSD(T) weren't run on that search's states.", "correlated_methods": "CCSD(T) is unrestricted MP2 in the triple-zeta basis, plus the difference between CCSD(T) and MP2 in the double-zeta one, without its highest empty orbitals. For the pair it's the lowest over the configurations that are lowest in r²SCAN, ωB97M-V or MP2. A run with an amplitude over 0.6 has broken down, and isn't counted, for the pair or for an atom. CCSD(T) also needs the same Hartree–Fock determinant in both bases. So under 100 eV it isn't given where a jump in the difference between their MP2 correlation energies suggests otherwise, as at about 0.2% of points. MP2 and CCSD(T) correlate the outer 27 of the 55 electrons, and are given only at distances where a gap still lies between those and the rest. In MP2 tests of four heavy pairs that freeze shallow shells, that raised the repulsion by up to 4% at 20 to 110 eV, and by up to 16% at a few eV.", "formulas": "ZBL, Kr–C and Molière aren't calculations of this pair. They're the general screened Coulomb formulas that simulators of sputtering and implantation use, with the last two on Firsov's screening length, as in SDTrimSP's manual (Mutzke et al., report IPP 2019-02).", "numerical_checks": "A sample of 89 pairs was searched again, about twice as widely. Atoms with open d shells are the hardest to search, and there is one such atom in 39 of those pairs, and two in 14. Of the sample's 1845 distances, the second search was over 0.05 eV lower at 5 (at worst by 0.08 eV, for Mg–La at 2.2 Å, or 4% of its energy of 2.11 eV), and the first at 4 (at worst by 0.12 eV, for Br–Zr at 2 Å, or 7.1% of its energy of -1.67 eV). At 24 test geometries of 12 pairs, a much finer grid, exact integrals on the same density, and dropping fewer nearly dependent functions each moved r²SCAN's repulsion by at most 0.004 eV, and at most 0.7%.", "lab_check": "This sort of pair hasn't been checked against measurements, which we have only for pairs of noble gases. Pairs of noble gases missed our check against 26 curves of 14 pairs, which were fitted to the scattering of fast beams between 1954 and 1974, and mostly come from one review (Leonas, Sov. Phys. Usp. 15, 266 (1973)). At the middles of those curves, from 0.4 to 78 eV, r²SCAN's closest approach is off by a mean 5.4% (the mark was 5%, the signed mean is +3.7% and the worst 13%), CCSD(T)'s by 5.4% and the ZBL formula's by 9.7%. In its changes between pairs, of a mean 0.61 Å, r²SCAN is off by 21% (the mark was a third), with the right sign in 219 of the 222 over 0.1 Å.", "free_atoms_in_r²SCAN": {"H": {"spin": 1, "highest_filled_level_eV": -8.03}, "Xe": {"spin": 0, "highest_filled_level_eV": -8.59}}, "energies_eV": [{"distance_Å": 0.05, "r²SCAN": 10036.1, "LDA": 10035.4, "PBE0": 10035.5, "ωB97M-V": 10035.9, "Hartree–Fock": 10036.6, "MP2": 10035.7, "CCSD(T)": 10035.7, "ZBL": 10584.3, "Kr–C": 10444.2, "Molière": 9932.1}, {"distance_Å": 0.07, "r²SCAN": 6263.5, "LDA": 6262.5, "PBE0": 6262.9, "ωB97M-V": 6263.3, "Hartree–Fock": 6264.0, "MP2": 6263.0, "CCSD(T)": 6263.0, "ZBL": 6639.5, "Kr–C": 6490.8, "Molière": 6182.0}, {"distance_Å": 0.1, "r²SCAN": 3635.7, "LDA": 3634.8, "PBE0": 3635.2, "ωB97M-V": 3635.5, "Hartree–Fock": 3636.2, "MP2": 3635.0, "CCSD(T)": 3635.1, "ZBL": 3889.6, "Kr–C": 3752.4, "Molière": 3585.5}, {"distance_Å": 0.125, "r²SCAN": 2520.3, "LDA": 2519.5, "PBE0": 2519.9, "ωB97M-V": 2520.1, "Hartree–Fock": 2520.8, "MP2": 2519.6, "CCSD(T)": 2519.6, "ZBL": 2712.8, "Kr–C": 2594.1, "Molière": 2483.2}, {"distance_Å": 0.15, "r²SCAN": 1847.5, "LDA": 1846.5, "PBE0": 1847.1, "ωB97M-V": 1847.3, "Hartree–Fock": 1848.2, "MP2": 1846.8, "CCSD(T)": 1846.8, "ZBL": 1985.6, "Kr–C": 1886.5, "Molière": 1808.7}, {"distance_Å": 0.2, "r²SCAN": 1110.1, "LDA": 1108.7, "PBE0": 1109.6, "ωB97M-V": 1109.9, "Hartree–Fock": 1111.0, "MP2": 1109.5, "CCSD(T)": 1109.5, "ZBL": 1167.8, "Kr–C": 1102.2, "Molière": 1063.1}, {"distance_Å": 0.25, "r²SCAN": 721.1, "LDA": 719.7, "PBE0": 720.6, "ωB97M-V": 720.9, "Hartree–Fock": 722.1, "MP2": 720.5, "CCSD(T)": 720.6, "ZBL": 744.4, "Kr–C": 702.0, "Molière": 686.0}, {"distance_Å": 0.3, "r²SCAN": 486.8, "LDA": 485.7, "PBE0": 486.4, "ωB97M-V": 486.7, "Hartree–Fock": 487.7, "MP2": 486.3, "CCSD(T)": 486.3, "ZBL": 500.6, "Kr–C": 472.8, "Molière": 471.8}, {"distance_Å": 0.35, "r²SCAN": 339.6, "LDA": 338.7, "PBE0": 339.3, "ωB97M-V": 339.5, "Hartree–Fock": 340.4, "MP2": 339.0, "CCSD(T)": 339.0, "ZBL": 350.1, "Kr–C": 331.1, "Molière": 339.7}, {"distance_Å": 0.4, "r²SCAN": 245.1, "LDA": 244.2, "PBE0": 244.8, "ωB97M-V": 245.0, "Hartree–Fock": 245.8, "MP2": 244.4, "CCSD(T)": 244.4, "ZBL": 252.4, "Kr–C": 238.8, "Molière": 252.9}, {"distance_Å": 0.45, "r²SCAN": 182.6, "LDA": 181.6, "PBE0": 182.3, "ωB97M-V": 182.5, "Hartree–Fock": 183.3, "MP2": 181.9, "CCSD(T)": 181.9, "ZBL": 186.5, "Kr–C": 176.3, "Molière": 193.0}, {"distance_Å": 0.5, "r²SCAN": 139.7, "LDA": 138.7, "PBE0": 139.5, "ωB97M-V": 139.6, "Hartree–Fock": 140.5, "MP2": 139.0, "CCSD(T)": 139.1, "ZBL": 140.7, "Kr–C": 132.7, "Molière": 150.2}, {"distance_Å": 0.6, "r²SCAN": 86.15, "LDA": 85.14, "PBE0": 85.99, "ωB97M-V": 86.13, "Hartree–Fock": 87.09, "MP2": 85.61, "CCSD(T)": 85.69, "ZBL": 84.0, "Kr–C": 78.6, "Molière": 94.6}, {"distance_Å": 0.7, "r²SCAN": 54.91, "LDA": 54.0, "PBE0": 54.8, "ωB97M-V": 54.9, "Hartree–Fock": 55.86, "MP2": 54.47, "CCSD(T)": 54.53, "ZBL": 52.77, "Kr–C": 48.88, "Molière": 61.84}, {"distance_Å": 0.8, "r²SCAN": 35.46, "LDA": 34.67, "PBE0": 35.38, "ωB97M-V": 35.44, "Hartree–Fock": 36.3, "MP2": 35.09, "CCSD(T)": 35.11, "ZBL": 34.43, "Kr–C": 31.56, "Molière": 41.44}, {"distance_Å": 0.9, "r²SCAN": 23.18, "LDA": 22.49, "PBE0": 23.12, "ωB97M-V": 23.17, "Hartree–Fock": 23.91, "MP2": 22.87, "CCSD(T)": 22.85, "ZBL": 23.13, "Kr–C": 20.99, "Molière": 28.26}, {"distance_Å": 1.0, "r²SCAN": 15.47, "LDA": 14.86, "PBE0": 15.43, "ωB97M-V": 15.47, "Hartree–Fock": 16.11, "MP2": 15.22, "CCSD(T)": 15.17, "ZBL": 15.91, "Kr–C": 14.29, "Molière": 19.53}, {"distance_Å": 1.1, "r²SCAN": 10.52, "LDA": 9.979, "PBE0": 10.55, "ωB97M-V": 10.68, "Hartree–Fock": 11.27, "MP2": 10.47, "CCSD(T)": 10.39, "ZBL": 11.15, "Kr–C": 9.912, "Molière": 13.63}, {"distance_Å": 1.2, "r²SCAN": 7.197, "LDA": 6.735, "PBE0": 7.258, "ωB97M-V": 7.403, "Hartree–Fock": 8.228, "MP2": 7.35, "CCSD(T)": 7.274, "ZBL": 7.949, "Kr–C": 6.979, "Molière": 9.602}, {"distance_Å": 1.3, "r²SCAN": 5.007, "LDA": 4.589, "PBE0": 5.077, "ωB97M-V": 5.228, "Hartree–Fock": 6.034, "MP2": 5.249, "CCSD(T)": 5.132, "ZBL": 5.744, "Kr–C": 4.974, "Molière": 6.809}, {"distance_Å": 1.4, "r²SCAN": 3.538, "LDA": 3.154, "PBE0": 3.612, "ωB97M-V": 3.763, "Hartree–Fock": 4.522, "MP2": 3.802, "CCSD(T)": 3.679, "ZBL": 4.204, "Kr–C": 3.579, "Molière": 4.858}, {"distance_Å": 1.5, "r²SCAN": 2.53, "LDA": 2.176, "PBE0": 2.609, "ωB97M-V": 2.754, "Hartree–Fock": 3.457, "MP2": 2.8, "CCSD(T)": 2.678, "ZBL": 3.113, "Kr–C": 2.596, "Molière": 3.484}, {"distance_Å": 1.6, "r²SCAN": 1.822, "LDA": 1.499, "PBE0": 1.907, "ωB97M-V": 2.045, "Hartree–Fock": 2.685, "MP2": 2.093, "CCSD(T)": 1.975, "ZBL": 2.329, "Kr–C": 1.895, "Molière": 2.509}, {"distance_Å": 1.8, "r²SCAN": 0.945, "LDA": 0.685, "PBE0": 1.047, "ωB97M-V": 1.17, "Hartree–Fock": 1.667, "MP2": 1.206, "CCSD(T)": 1.104, "ZBL": 1.342, "Kr–C": 1.026, "Molière": 1.317}, {"distance_Å": 2.0, "r²SCAN": 0.474, "LDA": 0.277, "PBE0": 0.592, "ωB97M-V": 0.698, "Hartree–Fock": 1.049, "MP2": 0.71, "CCSD(T)": 0.632, "ZBL": 0.801, "Kr–C": 0.564, "Molière": 0.7}, {"distance_Å": 2.2, "r²SCAN": 0.225, "LDA": 0.076, "PBE0": 0.342, "ωB97M-V": 0.429, "Hartree–Fock": 0.658, "MP2": 0.417, "CCSD(T)": 0.363, "ZBL": 0.492, "Kr–C": 0.314, "Molière": 0.375}, {"distance_Å": 2.4, "r²SCAN": 0.099, "LDA": -0.016, "PBE0": 0.199, "ωB97M-V": 0.269, "Hartree–Fock": 0.406, "MP2": 0.238, "CCSD(T)": 0.204, "ZBL": 0.311, "Kr–C": 0.177, "Molière": 0.203}, {"distance_Å": 2.6, "r²SCAN": 0.037, "LDA": -0.053, "PBE0": 0.115, "ωB97M-V": 0.171, "Hartree–Fock": 0.246, "MP2": 0.129, "CCSD(T)": 0.109, "ZBL": 0.2, "Kr–C": 0.1, "Molière": 0.111}, {"distance_Å": 2.8, "r²SCAN": 0.007, "LDA": -0.062, "PBE0": 0.065, "ωB97M-V": 0.11, "Hartree–Fock": 0.146, "MP2": 0.065, "CCSD(T)": 0.053, "ZBL": 0.132, "Kr–C": 0.057, "Molière": 0.061}], "closest_approach": {"about": "The turning point of a head-on collision with that energy in the centre-of-mass frame, by interpolating each method's energies.", "values": [{"energy_eV": 1, "distance_Å": {"r²SCAN": 1.783, "LDA": 1.705, "PBE0": 1.816, "ωB97M-V": 1.859, "Hartree–Fock": 2.021, "MP2": 1.87, "CCSD(T)": 1.835, "ZBL": 1.912, "Kr–C": 1.809, "Molière": 1.887}, "formulas'_errors_in_%_of_r²SCAN's_distance": {"ZBL": 7.3, "Kr–C": 1.4, "Molière": 5.8}, "of_the_methods_but_Hartree–Fock": {"spread_in_%_of_r²SCAN's_distance": 9.3, "against_ZBL": "all stop the atoms closer together"}}, {"energy_eV": 3, "distance_Å": {"r²SCAN": 1.449, "LDA": 1.413, "PBE0": 1.457, "ωB97M-V": 1.472, "Hartree–Fock": 1.556, "MP2": 1.477, "CCSD(T)": 1.464, "ZBL": 1.513, "Kr–C": 1.455, "Molière": 1.545}, "formulas'_errors_in_%_of_r²SCAN's_distance": {"ZBL": 4.4, "Kr–C": 0.4, "Molière": 6.7}, "of_the_methods_but_Hartree–Fock": {"spread_in_%_of_r²SCAN's_distance": 4.4, "against_ZBL": "all stop the atoms closer together"}}, {"energy_eV": 10, "distance_Å": {"r²SCAN": 1.113, "LDA": 1.099, "PBE0": 1.114, "ωB97M-V": 1.118, "Hartree–Fock": 1.137, "MP2": 1.113, "CCSD(T)": 1.11, "ZBL": 1.132, "Kr–C": 1.098, "Molière": 1.188}, "formulas'_errors_in_%_of_r²SCAN's_distance": {"ZBL": 1.7, "Kr–C": -1.4, "Molière": 6.7}, "of_the_methods_but_Hartree–Fock": {"spread_in_%_of_r²SCAN's_distance": 1.6, "against_ZBL": "all stop the atoms closer together"}}, {"energy_eV": 30, "distance_Å": {"r²SCAN": 0.839, "LDA": 0.833, "PBE0": 0.838, "ωB97M-V": 0.839, "Hartree–Fock": 0.845, "MP2": 0.836, "CCSD(T)": 0.836, "ZBL": 0.834, "Kr–C": 0.812, "Molière": 0.884}, "formulas'_errors_in_%_of_r²SCAN's_distance": {"ZBL": -0.6, "Kr–C": -3.2, "Molière": 5.4}, "of_the_methods_but_Hartree–Fock": {"spread_in_%_of_r²SCAN's_distance": 0.7, "against_ZBL": "they disagree on the sign"}}, {"energy_eV": 100, "distance_Å": {"r²SCAN": 0.568, "LDA": 0.566, "PBE0": 0.568, "ωB97M-V": 0.568, "Hartree–Fock": 0.57, "MP2": 0.567, "CCSD(T)": 0.567, "ZBL": 0.565, "Kr–C": 0.553, "Molière": 0.587}, "formulas'_errors_in_%_of_r²SCAN's_distance": {"ZBL": -0.6, "Kr–C": -2.7, "Molière": 3.4}, "of_the_methods_but_Hartree–Fock": {"spread_in_%_of_r²SCAN's_distance": 0.4, "against_ZBL": "all stop the atoms farther apart"}}, {"energy_eV": 300, "distance_Å": {"r²SCAN": 0.3684, "LDA": 0.368, "PBE0": 0.3683, "ωB97M-V": 0.3684, "Hartree–Fock": 0.3688, "MP2": 0.3681, "CCSD(T)": 0.3681, "ZBL": 0.3731, "Kr–C": 0.3647, "Molière": 0.3705}, "formulas'_errors_in_%_of_r²SCAN's_distance": {"ZBL": 1.3, "Kr–C": -1.0, "Molière": 0.6}, "of_the_methods_but_Hartree–Fock": {"spread_in_%_of_r²SCAN's_distance": 0.1, "against_ZBL": "all stop the atoms closer together"}}, {"energy_eV": 1000, "distance_Å": {"r²SCAN": 0.2115, "LDA": 0.2113, "PBE0": 0.2115, "ωB97M-V": 0.2115, "Hartree–Fock": 0.2116, "MP2": 0.2114, "CCSD(T)": 0.2114, "ZBL": 0.2164, "Kr–C": 0.2102, "Molière": 0.2065}, "formulas'_errors_in_%_of_r²SCAN's_distance": {"ZBL": 2.3, "Kr–C": -0.6, "Molière": -2.4}, "of_the_methods_but_Hartree–Fock": {"spread_in_%_of_r²SCAN's_distance": 0.1, "against_ZBL": "all stop the atoms closer together"}}, {"energy_eV": 3000, "distance_Å": {"r²SCAN": 0.1126, "LDA": 0.1126, "PBE0": 0.1126, "ωB97M-V": 0.1126, "Hartree–Fock": 0.1126, "MP2": 0.1126, "CCSD(T)": 0.1126, "ZBL": 0.1176, "Kr–C": 0.1147, "Molière": 0.1116}, "formulas'_errors_in_%_of_r²SCAN's_distance": {"ZBL": 4.5, "Kr–C": 1.9, "Molière": -0.8}, "of_the_methods_but_Hartree–Fock": {"spread_in_%_of_r²SCAN's_distance": 0.0, "against_ZBL": "all stop the atoms closer together"}}]}, "momentum_transfer_cross_section": {"about": "The classical scattering integral of 1 − cos θ over the impact area, at that energy in the centre-of-mass frame, by our own quadrature. A calculated curve counts only where it's positive, so the pair's attraction is left out. The nuclear stopping is the energy that the moving atom loses to one at rest, integrated over the impact area, and so is that area times half its loss in a head-on collision. It's for the elements' mean masses, and leaves out electronic stopping.", "values": [{"energy_eV": 100, "area_Å²": {"r²SCAN": 1.34, "LDA": 1.33, "PBE0": 1.33, "ωB97M-V": 1.34, "Hartree–Fock": 1.35, "MP2": 1.33, "CCSD(T)": 1.33, "ZBL": 1.31, "Kr–C": 1.25, "Molière": 1.45}, "formulas'_errors_in_%_of_r²SCAN's_area": {"ZBL": -2.3, "Kr–C": -6.8, "Molière": 8.5}, "nuclear_stopping": {"H on Xe": {"energy_in_the_laboratory_eV": 101, "eV_Å²": {"r²SCAN": 2.04, "ZBL": 1.99}}, "Xe on H": {"energy_in_the_laboratory_eV": 13125, "eV_Å²": {"r²SCAN": 266.0, "ZBL": 259.0}}}}, {"energy_eV": 300, "area_Å²": {"r²SCAN": 0.598, "LDA": 0.596, "PBE0": 0.597, "ωB97M-V": 0.597, "Hartree–Fock": 0.599, "MP2": 0.596, "CCSD(T)": 0.596, "ZBL": 0.603, "Kr–C": 0.578, "Molière": 0.626}, "formulas'_errors_in_%_of_r²SCAN's_area": {"ZBL": 0.8, "Kr–C": -3.4, "Molière": 4.7}, "nuclear_stopping": {"H on Xe": {"energy_in_the_laboratory_eV": 302, "eV_Å²": {"r²SCAN": 2.73, "ZBL": 2.76}}, "Xe on H": {"energy_in_the_laboratory_eV": 39375, "eV_Å²": {"r²SCAN": 356.0, "ZBL": 359.0}}}}, {"energy_eV": 1000, "area_Å²": {"r²SCAN": 0.217, "LDA": 0.216, "PBE0": 0.216, "ωB97M-V": 0.216, "Hartree–Fock": 0.217, "MP2": 0.216, "CCSD(T)": 0.216, "ZBL": 0.223, "Kr–C": 0.211, "Molière": 0.211}, "formulas'_errors_in_%_of_r²SCAN's_area": {"ZBL": 2.8, "Kr–C": -2.4, "Molière": -2.8}, "nuclear_stopping": {"H on Xe": {"energy_in_the_laboratory_eV": 1008, "eV_Å²": {"r²SCAN": 3.3, "ZBL": 3.39}}, "Xe on H": {"energy_in_the_laboratory_eV": 131251, "eV_Å²": {"r²SCAN": 430.0, "ZBL": 442.0}}}}, {"energy_eV": 3000, "area_Å²": {"r²SCAN": 0.0699, "LDA": 0.0698, "PBE0": 0.0698, "ωB97M-V": 0.0699, "Hartree–Fock": 0.0699, "MP2": 0.0698, "CCSD(T)": 0.0698, "ZBL": 0.0748, "Kr–C": 0.0707, "Molière": 0.0679}, "formulas'_errors_in_%_of_r²SCAN's_area": {"ZBL": 7.0, "Kr–C": 1.1, "Molière": -2.8}, "nuclear_stopping": {"H on Xe": {"energy_in_the_laboratory_eV": 3023, "eV_Å²": {"r²SCAN": 3.19, "ZBL": 3.42}}, "Xe on H": {"energy_in_the_laboratory_eV": 393753, "eV_Å²": {"r²SCAN": 416.0, "ZBL": 445.0}}}}]}, "electronic_states": {"about": "In r²SCAN. The screening is the energy as a share of the bare nuclei's repulsion. The spin is the excess of electrons with one spin over those with the other, or 2S. Where S² is well over S(S + 1), the determinant mixes several spin states, and its spin needn't be the true ground state's. Other methods' spins are given where their lowest configuration's differs. A dipole is positive if the second atom's end is. The next configuration's energy is over the lowest's, and is given only where one that was run lies within 1 eV. It has to differ in its numbers of σ, π, δ or φ electrons, or of doubly filled orbitals.", "values": [{"distance_Å": 0.05, "screening": 0.645, "electrons": "23 σ, 24 π, 8 δ", "spin": 1, "S²": 0.75, "highest_filled_level_eV": -2.29, "dipole_D": 0.53, "starts_tried": 7}, {"distance_Å": 0.07, "screening": 0.564, "electrons": "23 σ, 24 π, 8 δ", "spin": 1, "S²": 0.75, "highest_filled_level_eV": -2.29, "dipole_D": 0.51, "starts_tried": 8}, {"distance_Å": 0.1, "screening": 0.468, "electrons": "23 σ, 24 π, 8 δ", "spin": 1, "S²": 0.75, "highest_filled_level_eV": -2.29, "dipole_D": 0.64, "starts_tried": 8}, {"distance_Å": 0.125, "screening": 0.405, "electrons": "23 σ, 24 π, 8 δ", "spin": 1, "S²": 0.75, "highest_filled_level_eV": -2.29, "dipole_D": 0.68, "starts_tried": 8}, {"distance_Å": 0.15, "screening": 0.356, "electrons": "23 σ, 24 π, 8 δ", "spin": 1, "S²": 0.75, "highest_filled_level_eV": -2.29, "dipole_D": 0.68, "starts_tried": 8}, {"distance_Å": 0.2, "screening": 0.286, "electrons": "23 σ, 24 π, 8 δ", "spin": 1, "S²": 0.75, "highest_filled_level_eV": -2.29, "dipole_D": 0.82, "starts_tried": 8}, {"distance_Å": 0.25, "screening": 0.232, "electrons": "23 σ, 24 π, 8 δ", "spin": 1, "S²": 0.75, "highest_filled_level_eV": -2.28, "dipole_D": 1.27, "starts_tried": 8}, {"distance_Å": 0.3, "screening": 0.188, "electrons": "23 σ, 24 π, 8 δ", "spin": 1, "S²": 0.75, "highest_filled_level_eV": -2.27, "dipole_D": 1.45, "starts_tried": 8}, {"distance_Å": 0.35, "screening": 0.153, "electrons": "23 σ, 24 π, 8 δ", "spin": 1, "S²": 0.75, "highest_filled_level_eV": -2.28, "dipole_D": 1.3, "starts_tried": 8}, {"distance_Å": 0.4, "screening": 0.126, "electrons": "23 σ, 24 π, 8 δ", "spin": 1, "S²": 0.75, "highest_filled_level_eV": -2.28, "dipole_D": 1.17, "starts_tried": 8}, {"distance_Å": 0.45, "screening": 0.106, "electrons": "23 σ, 24 π, 8 δ", "spin": 1, "S²": 0.75, "highest_filled_level_eV": -2.29, "dipole_D": 1.29, "starts_tried": 8}, {"distance_Å": 0.5, "screening": 0.0898, "electrons": "23 σ, 24 π, 8 δ", "spin": 1, "S²": 0.75, "highest_filled_level_eV": -2.29, "dipole_D": 1.66, "starts_tried": 8}, {"distance_Å": 0.6, "screening": 0.0665, "electrons": "23 σ, 24 π, 8 δ", "spin": 1, "S²": 0.75, "highest_filled_level_eV": -2.29, "dipole_D": 2.62, "starts_tried": 8}, {"distance_Å": 0.7, "screening": 0.0494, "electrons": "23 σ, 24 π, 8 δ", "spin": 1, "S²": 0.75, "highest_filled_level_eV": -2.29, "dipole_D": 3.17, "starts_tried": 8}, {"distance_Å": 0.8, "screening": 0.0365, "electrons": "23 σ, 24 π, 8 δ", "spin": 1, "S²": 0.75, "highest_filled_level_eV": -2.26, "dipole_D": 3.27, "starts_tried": 8}, {"distance_Å": 0.9, "screening": 0.0268, "electrons": "23 σ, 24 π, 8 δ", "spin": 1, "S²": 0.75, "highest_filled_level_eV": -2.22, "dipole_D": 3.13, "starts_tried": 8}, {"distance_Å": 1.0, "screening": 0.0199, "electrons": "23 σ, 24 π, 8 δ", "spin": 1, "S²": 0.75, "highest_filled_level_eV": -2.15, "dipole_D": 2.79, "starts_tried": 8}, {"distance_Å": 1.1, "screening": 0.0149, "electrons": "23 σ, 24 π, 8 δ", "spin": 1, "S²": 0.75, "highest_filled_level_eV": -1.89, "dipole_D": -0.84, "starts_tried": 8}, {"distance_Å": 1.2, "screening": 0.0111, "electrons": "23 σ, 24 π, 8 δ", "spin": 1, "S²": 0.75, "highest_filled_level_eV": -1.95, "dipole_D": -0.72, "starts_tried": 6}, {"distance_Å": 1.3, "screening": 0.00837, "electrons": "23 σ, 24 π, 8 δ", "spin": 1, "S²": 0.75, "highest_filled_level_eV": -2.16, "dipole_D": -0.27, "starts_tried": 6}, {"distance_Å": 1.4, "screening": 0.00637, "electrons": "23 σ, 24 π, 8 δ", "spin": 1, "S²": 0.75, "highest_filled_level_eV": -2.46, "dipole_D": 0.19, "starts_tried": 6}, {"distance_Å": 1.5, "screening": 0.00488, "electrons": "23 σ, 24 π, 8 δ", "spin": 1, "S²": 0.75, "highest_filled_level_eV": -2.85, "dipole_D": 0.56, "starts_tried": 5}, {"distance_Å": 1.6, "screening": 0.00375, "electrons": "23 σ, 24 π, 8 δ", "spin": 1, "S²": 0.75, "highest_filled_level_eV": -3.29, "dipole_D": 0.81, "starts_tried": 5}, {"distance_Å": 1.8, "screening": 0.00219, "electrons": "23 σ, 24 π, 8 δ", "spin": 1, "S²": 0.76, "highest_filled_level_eV": -4.22, "dipole_D": 1.02, "starts_tried": 5}, {"distance_Å": 2.0, "screening": 0.00122, "electrons": "23 σ, 24 π, 8 δ", "spin": 1, "S²": 0.75, "highest_filled_level_eV": -5.09, "dipole_D": 0.98, "starts_tried": 5}, {"distance_Å": 2.2, "screening": 0.000638, "electrons": "23 σ, 24 π, 8 δ", "spin": 1, "S²": 0.75, "highest_filled_level_eV": -5.82, "dipole_D": 0.84, "starts_tried": 5}, {"distance_Å": 2.4, "screening": 0.000306, "electrons": "23 σ, 24 π, 8 δ", "spin": 1, "S²": 0.75, "highest_filled_level_eV": -6.42, "dipole_D": 0.66, "starts_tried": 5}, {"distance_Å": 2.6, "screening": 0.000123, "electrons": "23 σ, 24 π, 8 δ", "spin": 1, "S²": 0.75, "highest_filled_level_eV": -6.89, "dipole_D": 0.48, "starts_tried": 5}, {"distance_Å": 2.8, "screening": 2.43e-05, "electrons": "23 σ, 24 π, 8 δ", "spin": 1, "S²": 0.75, "highest_filled_level_eV": -7.24, "dipole_D": 0.33, "starts_tried": 5}]}, "convergence_with_the_basis": [{"distance_Å": 0.125, "r²SCAN_eV": {"double_zeta": 2521.5, "triple_zeta": 2520.3, "quadruple_zeta": 2520.1}, "triple_over_quadruple_in_%": 0.0}, {"distance_Å": 0.35, "r²SCAN_eV": {"double_zeta": 340.2, "triple_zeta": 339.6, "quadruple_zeta": 339.4}, "triple_over_quadruple_in_%": 0.1}, {"distance_Å": 0.8, "r²SCAN_eV": {"double_zeta": 35.64, "triple_zeta": 35.46, "quadruple_zeta": 35.39}, "triple_over_quadruple_in_%": 0.2}, {"distance_Å": 1.5, "r²SCAN_eV": {"double_zeta": 2.579, "triple_zeta": 2.53, "quadruple_zeta": 2.518}, "triple_over_quadruple_in_%": 0.5}], "against_VASP": {"about": "How close VASP's PAW files can come. These are other runs than those above: r²SCAN without spin and with Fermi smearing of 0.3 eV, for the pair and its atoms, so that both codes treat spin and occupations alike. The values are free energies. VASP had its PBE-made files, a cubic box of 11 Å and the stated cutoff. Its error is against PySCF with all electrons, and includes those of its frozen cores, its overlapping spheres, its cutoff and its box, and that of PySCF's basis. The box's reached 3.5% in tests with Cs, at 3 eV. VASP's error is given as a percentage only where the all-electron repulsion is over 3 eV. A null is a run that didn't converge or finish, as VASP's may not where its spheres overlap far.", "values": [{"distance_Å": 0.4, "all_electrons_eV": 244.0, "VASP_eV": {"H and Xe at 400 eV": 174.1, "H_h_GW and Xe_sv_GW at 900 eV": 301.2}, "error_in_%": {"H and Xe at 400 eV": -28.7, "H_h_GW and Xe_sv_GW at 900 eV": 23.5}}, {"distance_Å": 0.45, "all_electrons_eV": 181.5, "VASP_eV": {"H and Xe at 400 eV": 141.5, "H_h_GW and Xe_sv_GW at 900 eV": 224.4}, "error_in_%": {"H and Xe at 400 eV": -22.0, "H_h_GW and Xe_sv_GW at 900 eV": 23.6}}, {"distance_Å": 0.5, "all_electrons_eV": 138.6, "VASP_eV": {"H and Xe at 400 eV": 115.6, "H_h_GW and Xe_sv_GW at 900 eV": 168.6}, "error_in_%": {"H and Xe at 400 eV": -16.6, "H_h_GW and Xe_sv_GW at 900 eV": 21.6}}, {"distance_Å": 0.6, "all_electrons_eV": 85.12, "VASP_eV": {"H and Xe at 400 eV": 77.49, "H_h_GW and Xe_sv_GW at 900 eV": 97.4}, "error_in_%": {"H and Xe at 400 eV": -9.0, "H_h_GW and Xe_sv_GW at 900 eV": 14.4}}, {"distance_Å": 0.7, "all_electrons_eV": 53.9, "VASP_eV": {"H and Xe at 400 eV": 51.82, "H_h_GW and Xe_sv_GW at 900 eV": 58.14}, "error_in_%": {"H and Xe at 400 eV": -3.9, "H_h_GW and Xe_sv_GW at 900 eV": 7.9}}, {"distance_Å": 0.8, "all_electrons_eV": 34.45, "VASP_eV": {"H and Xe at 400 eV": 34.42, "H_h_GW and Xe_sv_GW at 900 eV": 35.68}, "error_in_%": {"H and Xe at 400 eV": -0.1, "H_h_GW and Xe_sv_GW at 900 eV": 3.6}}, {"distance_Å": 0.9, "all_electrons_eV": 22.16, "VASP_eV": {"H and Xe at 400 eV": 22.72, "H_h_GW and Xe_sv_GW at 900 eV": 22.4}, "error_in_%": {"H and Xe at 400 eV": 2.5, "H_h_GW and Xe_sv_GW at 900 eV": 1.1}}, {"distance_Å": 1.0, "all_electrons_eV": 14.4, "VASP_eV": {"H and Xe at 400 eV": 14.98, "H_h_GW and Xe_sv_GW at 900 eV": 14.36}, "error_in_%": {"H and Xe at 400 eV": 4.1, "H_h_GW and Xe_sv_GW at 900 eV": -0.2}}, {"distance_Å": 1.1, "all_electrons_eV": 9.468, "VASP_eV": {"H and Xe at 400 eV": 9.95, "H_h_GW and Xe_sv_GW at 900 eV": 9.384}, "error_in_%": {"H and Xe at 400 eV": 5.1, "H_h_GW and Xe_sv_GW at 900 eV": -0.9}}, {"distance_Å": 1.2, "all_electrons_eV": 6.275, "VASP_eV": {"H and Xe at 400 eV": 6.666, "H_h_GW and Xe_sv_GW at 900 eV": 6.197}, "error_in_%": {"H and Xe at 400 eV": 6.2, "H_h_GW and Xe_sv_GW at 900 eV": -1.2}}, {"distance_Å": 1.3, "all_electrons_eV": 4.16, "VASP_eV": {"H and Xe at 400 eV": 4.487, "H_h_GW and Xe_sv_GW at 900 eV": 4.108}, "error_in_%": {"H and Xe at 400 eV": 7.9, "H_h_GW and Xe_sv_GW at 900 eV": -1.3}}, {"distance_Å": 1.4, "all_electrons_eV": 2.741, "VASP_eV": {"H and Xe at 400 eV": 3.016, "H_h_GW and Xe_sv_GW at 900 eV": 2.712}}, {"distance_Å": 1.5, "all_electrons_eV": 1.78, "VASP_eV": {"H and Xe at 400 eV": 2.002, "H_h_GW and Xe_sv_GW at 900 eV": 1.765}}]}, "run_times": ["a free atom's levels in PySCF, in r²SCAN and then Hartree–Fock, to choose its frozen core, 2 runs (1 atoms): 2 to 4 s each on 16 vCPUs (AMD EPYC).", "all-electron runs of a free atom in PySCF: a search of its configurations in r²SCAN, and then LDA, PBE0, ωB97M-V, Hartree–Fock, MP2 and CCSD(T), 2 runs (1 atoms): 9 to 53 s each on 16 vCPUs (AMD EPYC).", "all-electron runs of the pair at each distance in PySCF: a search of its configurations in r²SCAN, and then LDA, PBE0, ωB97M-V, Hartree–Fock, MP2 and CCSD(T) (2 atoms): 927 s on 32 vCPUs (Intel Xeon).", "a search of the pair's configurations, in all-electron Hartree–Fock in PySCF (2 atoms): 148 s on 16 vCPUs (AMD EPYC).", "all-electron r²SCAN single points without spin in PySCF, of the pair and its atoms (2 atoms): 40 s on 16 vCPUs (AMD EPYC)."]}